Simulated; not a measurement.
{"formula": "C21H14O2S", "space_group": "P2_1", "property": "relaxed structure and formation energy", "method": {"name": "r²SCAN+rVV10", "program": "dft", "known_error": "On molecular and organic crystals with hydrogen in our tests, none with a Hubbard U, it put 14 formation energies 0.1 eV per atom below their measured enthalpies, and made volumes 5% too small, on average. Its competing phases and elements may have used any of our builds. Put on one zero, their energies agreed within 0.13 meV per atom in nine of ten, but about one magnetic run in fifty ended in another state."}, "notes": ["The hull is built from a list of measured and predicted phases of these elements, in the same method. Most of those were relaxed by a learned potential and then loosely by DFT, which in a few left the potential's cell as it was.", "The formation energy leaves out zero-point energy, which matters with so much hydrogen.", "The cohesive energy is relative to free atoms, and not to free molecules.", "An organic compound can lie far above the hull and still keep, since its bonds change only over high barriers.", "The groups are judged by their atoms' distances, and leave out bonds to metals.", "A label such as C1 counts that element's sites, in the structure's order.", "The formation energy is relative to graphite, H₂ molecules, O₂ molecules and orthorhombic S₈.", "Our list of phases has no other structure of this formula, so none was compared."], "caution": "Some of these results are doubtful; see the notes after them.", "structure": {"cell": {"a": 7.921, "b": 5.795, "c": 16.715, "beta": 97.81}, "sites": [["C", "2a", 0.0209, 0, 0.13], ["C", "2a", 0.0288, 0.7861, 0.1786], ["C", "2a", 0.1102, 0.2689, 0.5996], ["C", "2a", 0.1076, 0.225, 0.7841], ["C", "2a", 0.1425, 0.3196, 0.5232], ["C", "2a", 0.1442, 0.6192, 0.8897], ["C", "2a", 0.1566, 0.8089, 0.9412], ["C", "2a", 0.1642, 0.0552, 0.6352], ["C", "2a", 0.1904, 0.652, 0.186], ["C", "2a", 0.2263, 0.1599, 0.4781], ["C", "2a", 0.2492, 0.8969, 0.5939], ["C", "2a", 0.2577, 0.2071, 0.3986], ["C", "2a", 0.2728, 0.3528, 0.797], ["C", "2a", 0.2802, 0.9443, 0.5143], ["C", "2a", 0.2859, 0.5501, 0.8538], ["C", "2a", 0.3087, 0.9304, 0.9566], ["C", "2a", 0.339, 0.048, 0.3561], ["C", "2a", 0.3643, 0.7849, 0.4693], ["C", "2a", 0.3933, 0.8355, 0.3919], ["C", "2a", 0.4377, 0.6734, 0.8688], ["C", "2a", 0.4489, 0.8632, 0.9201], ["H", "2a", 0.0396, 0.3894, 0.6322], ["H", "2a", 0.0458, 0.8607, 0.9682], ["H", "2a", 0.1007, 0.4829, 0.4956], ["H", "2a", 0.1754, 0.5003, 0.1465], ["H", "2a", 0.2231, 0.5865, 0.2475], ["H", "2a", 0.2168, 0.3718, 0.3719], ["H", "2a", 0.2944, 0.7567, 0.1697], ["H", "2a", 0.2918, 0.7337, 0.6216], ["H", "2a", 0.317, 0.0766, 0.9971], ["H", "2a", 0.3637, 0.0853, 0.2952], ["H", "2a", 0.4065, 0.6223, 0.4971], ["H", "2a", 0.4329, 0.4595, 0.0681], ["H", "2a", 0.4608, 0.7141, 0.3584], ["H", "2a", 0.4536, 0.1191, 0.1593], ["O", "2a", 0.1508, 0.0811, 0.1083], ["O", "2a", 0.3941, 0.2934, 0.764], ["S", "2a", 0.0994, 0.9704, 0.7276]], "relaxed_in": "r²SCAN+rVV10", "before_relaxation": {"source": "a measured one from the Crystallography Open Database", "space_group": "P2_1", "cell": {"a": 8.014, "b": 5.834, "c": 16.979, "beta": 97.23}, "sites": [["C", "2a", 0.0151, 0, 0.1321], ["C", "2a", 0.0214, 0.7894, 0.1821], ["C", "2a", 0.1089, 0.2788, 0.6002], ["C", "2a", 0.1137, 0.2289, 0.7832], ["C", "2a", 0.1389, 0.3332, 0.5254], ["C", "2a", 0.1478, 0.62, 0.8879], ["C", "2a", 0.1585, 0.8066, 0.9391], ["C", "2a", 0.1667, 0.0674, 0.6343], ["C", "2a", 0.1839, 0.6603, 0.1904], ["C", "2a", 0.2244, 0.1795, 0.4795], ["C", "2a", 0.2519, 0.9158, 0.5923], ["C", "2a", 0.2539, 0.231, 0.4011], ["C", "2a", 0.2771, 0.356, 0.7967], ["C", "2a", 0.2807, 0.9665, 0.5135], ["C", "2a", 0.289, 0.5515, 0.8527], ["C", "2a", 0.3082, 0.925, 0.9556], ["C", "2a", 0.3361, 0.0782, 0.3585], ["C", "2a", 0.3653, 0.8123, 0.4678], ["C", "2a", 0.3931, 0.8663, 0.3924], ["C", "2a", 0.4379, 0.673, 0.8693], ["C", "2a", 0.4475, 0.8579, 0.9202], ["H", "2a", 0.0492, 0.3825, 0.6295], ["H", "2a", 0.0627, 0.853, 0.9628], ["H", "2a", 0.1019, 0.4769, 0.5033], ["H", "2a", 0.1825, 0.5499, 0.1468], ["H", "2a", 0.1983, 0.5784, 0.2412], ["H", "2a", 0.2163, 0.3729, 0.3778], ["H", "2a", 0.2772, 0.7678, 0.1886], ["H", "2a", 0.2919, 0.7757, 0.6162], ["H", "2a", 0.3158, 0.0516, 0.9911], ["H", "2a", 0.3551, 0.1146, 0.3058], ["H", "2a", 0.4032, 0.6691, 0.4899], ["H", "2a", 0.4498, 0.4401, 0.0689], ["H", "2a", 0.4508, 0.7615, 0.3626], ["H", "2a", 0.466, 0.1286, 0.1546], ["O", "2a", 0.1426, 0.0748, 0.1086], ["O", "2a", 0.3978, 0.2972, 0.7649], ["S", "2a", 0.1108, 0.9745, 0.7268]]}}, "values": {"formation_energy_eV_per_atom": -0.054, "energy_above_hull_meV_per_atom": 199, "cohesive_energy_eV_per_atom": 5.41, "band_gap_eV": 1.13, "gap_is_direct": false, "least_direct_gap_eV": 1.2, "density_g_per_cm3": 1.44, "volume_Å3_per_atom": 10.0, "magnetic_order": "none", "covalent_groups_of_non_metals_per_formula_unit": {"C21H14O2S": 1}, "dimensions_of_bonding": 0, "is_polar": true, "nearest_neighbours_Å": {"C–H": 1.08, "C–O": 1.22, "C–C": 1.37, "C–S": 1.75}, "neighbours": {"C1 and C13": "1 O at 1.22 to 1.23 Å and 2 C at 1.48 to 1.49 Å", "C2, C6 and C15": "3 C at 1.37 to 1.49 Å", "C3, C5, C7, C11, C12, C16, C17, C18, C19, C20 and C21": "1 H at 1.08 to 1.09 Å and 2 C at 1.37 to 1.41 Å (C–C–C 120 to 121°)", "C4 and C8": "2 C at 1.37 to 1.49 Å (121 to 123° apart) and 1 S at 1.75 to 1.76 Å", "C9": "3 H (2 at 1.09 and 1 at 1.10 Å) and 1 C at 1.49 Å", "C10 and C14": "3 C at 1.41 to 1.43 Å", "H1, H2, H3, H4, H5, H6, H7, H8, H9, H10, H11, H12, H13 and H14": "1 C at 1.08 to 1.10 Å", "O1 and O2": "1 C at 1.22 to 1.23 Å", "S": "2 C at 1.75 and 1.76 Å (104° apart)"}, "lowest_mixture_of_other_formulas": [{"formula": "C", "share_of_atoms": 0.487}, {"formula": "CH4", "space_group": "I-43m", "share_of_atoms": 0.329, "formation_energy_eV_per_atom": -0.258, "structure_is_from": "the Materials Project"}, {"formula": "H2O", "space_group": "R-3", "share_of_atoms": 0.158, "formation_energy_eV_per_atom": -1.067, "structure_is_from": "the Materials Project"}, {"formula": "S", "share_of_atoms": 0.026}], "energy_above_that_mixture_meV_per_atom": 199}, "measured": ["Measured at 115 K: a = 8.014 Å, b = 5.834 Å, c = 16.979 Å and β = 97.23° (Imai et al., CrystEngComm, 2009; COD 7200918). The relaxed volume is 3.5% smaller. In the measured cell, the relaxed fractional coordinates put every atom but H within 0.14 Å of its measured place, and every H within 0.37 Å. A measured place of H is often rough, above all where it was found with X-rays, which hardly see H and put it too near the atom that it is bonded to."], "notes_on_the_results": {"notes": ["DFT reaches this structure both by itself and after a learned potential has taken the relaxation's first steps. No distortion of lower symmetry was looked for, except any that an order of spins or orbitals brings, so the crystal may be unstable against one.", "The strongest bonds, judged by their lengths, form separate C₂₁H₁₄O₂S groups, and the shortest contact between those is H–O at 2.42 Å. Between atoms other than H it is C–O at 3.10 Å.", "No moments survive from a start with parallel spins.", "The band gap is indirect, from the zone-boundary point k = (0.5, 0, −0.5) to the zone-boundary point k = (0, 0.5, 0). The least direct gap lies at a point near k = (0.5, 0.38, −0.42). Here k is in the reciprocal axes of the conventional cell.", "In our tests on crystals of molecules, so narrow a gap in r²SCAN+rVV10 was typically 25 to 40% narrower than HSE06's, which may itself be too narrow."]}, "run_times": {"relaxation_and_ground_state": ["The learned potential PET-MAD, first guess at the structure, which DFT may not use (76 atoms): 49 s on 4 vCPUs (Intel Xeon).", "r²SCAN+rVV10 single point, 2 runs (76 atoms, 12 k-points, spin-polarised): 14 to 32 s each on 16 vCPUs.", "r²SCAN+rVV10 relaxation, 3 runs (76 atoms): from 21 s (8 k-points, 14 steps) to 84 s (12 k-points, 12 steps) on 16 vCPUs, summing to 2.6 min.", "r²SCAN+rVV10 single point with band energies, 3 runs (76 atoms, 12 k-points): from 29 s (bands at 11 k-points) to 53 s (bands at 36 k-points) on 16 vCPUs (Intel Xeon), summing to 2.1 min.", "Together these used 91 vCPU-minutes."]}}